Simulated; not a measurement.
{"formula": "K2SbF5", "space_group": "Cmcm", "property": "spin–orbit splittings at the band edges", "method": {"name": "r²SCAN with spin–orbit coupling", "program": "dft", "known_error": "In our tests on 11 semiconductors with no atom heavier than tellurium, r²SCAN's split-off energies were typically 5% under the measured ones (in Carrier and Wei, arXiv:cond-mat/0403409), while its gaps are usually too narrow, and its spin splittings have had only one test against measurement (Sakano et al., arXiv:1205.3005)."}, "notes": ["The bands, and so the gap, were made self-consistent with spin–orbit coupling, with no atom moved.", "The crystal has an inversion, which with time reversal keeps every level twofold, so no band's spins are split.", "Coordinates of k are in the reciprocal axes of the conventional cell.", "The remaining notes are on the crystal's structure and ground state.", "The gap of a halide in r²SCAN is typically 25 to 35% too narrow, by our tests."], "values": {"r²SCAN_gap_without_the_coupling_eV": 5.29, "r²SCAN_gap_with_the_coupling_eV": 5.26, "valence_top_at": "near k = (0.28, 0, 0.03)", "conduction_bottom_at": "near k = (0, 1, 0.19)", "valence_spin_splitting_meV": 0, "valence_spin_splitting_coefficient_α_eV_Å": 0, "conduction_spin_splitting_meV": 0, "conduction_spin_splitting_coefficient_α_eV_Å": 0}, "structure": {"cell": {"a": 6.225, "b": 13.275, "c": 6.55}, "sites": [["K", "4c", 0, 0.0612, 0.25], ["K", "4c", 0, 0.7441, 0.25], ["Sb", "4c", 0, 0.411, 0.25], ["F", "4c", 0, 0.2635, 0.25], ["F", "16h", 0.238, 0.381, 0.0337]], "relaxed_in": "r²SCAN", "starting_structure": "a measured one from the Crystallography Open Database"}, "ground_state": {"method": "r²SCAN", "program": "dft", "energy_above_hull_meV_per_atom": 0, "magnetic_order": "none"}, "notes_on_the_results": {"notes": ["Without the coupling, neither edge is a threefold level that lies clear of the other bands, so no split-off energy is given."]}, "run_times": {"this_property": ["r²SCAN+SOC single point with band energies (16 atoms, 36 k-points, with a search for the band edges over many further k-points): 14 s on 16 vCPUs (AMD EPYC)."]}}